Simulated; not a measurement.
{"formula": "Sc3Ni4Ge4", "space_group": "Immm", "property": "orbital make-up of the electronic states", "method": {"name": "r²SCAN, with Löwdin's projections of the states", "program": "our DFT code", "known_error": "In our tests on 61 crystals, our DFT code and VASP agreed within 0.05 eV on a centre and 1 point on a share nine times in ten, but another choice of orbitals often changes a share by 10 to 60% of itself, and typically moves a centre by 0.1 eV, or by 0.3 for an early metal's d and 0.7 for a metal's p."}, "notes": ["Our DFT code projects the states on free atoms' orbitals, made orthogonal by Löwdin's method, and our own script averages over energy, so counts and shares are approximate.", "A shell's centre is the mean energy of the middle 80% of its filled states, over all its element's atoms, and its marks are the means around their 10% and 90% points. Its count includes its share of the bonds, so a formally empty shell has one too.", "Energies are from the Fermi level, and states are counted down to −12 eV, or −17 for Sc 3d, Ge 4s and Ge 4p. A shell may have gaps between its marks, so its centre is a mean and needn't be a level. Weight in a distant band can pull a mark far out, and the centre too.", "Densities of states are of both spins, and are converged to about 5%, except beside narrow peaks and in dips. Those at the Fermi level are averaged over about 0.1 eV, so beside a steep edge they take in its tail.", "The rest of the states lies in shells that aren't named, such as most elements' outer s, or in no orbital, as between the atoms. Most metals' empty p shells aren't projected on, so their neighbours' counts and shares take in part of that weight.", "The d shell of Sc is wide enough to take in part of the neighbours' states, so its weight in the filled states and at the Fermi level can be too high."], "structure": {"cell": {"a": 3.89, "b": 6.574, "c": 12.84}, "sites": [["Sc", "2a", 0, 0, 0], ["Sc", "4j", 0.5, 0, 0.373], ["Ni", "8l", 0, 0.3033, 0.3219], ["Ge", "4h", 0, 0.1954, 0.5], ["Ge", "4i", 0, 0, 0.2187]], "relaxed_in": "r²SCAN", "starting_structure": "a calculated one from the Materials Project"}, "values": {"filled_shells": {"Sc 3d": {"electrons_per_atom": 1.9, "centre_eV": -2.24, "lower_mark_eV": -6.9, "upper_mark_eV": -0.4}, "Ni 3d": {"electrons_per_atom": 8.9, "centre_eV": -2.11, "lower_mark_eV": -3.6, "upper_mark_eV": -1.0}, "Ge 4s": {"electrons_per_atom": 1.4, "centre_eV": -9.28, "lower_mark_eV": -10.7, "upper_mark_eV": -5.3}, "Ge 4p": {"electrons_per_atom": 3.3, "centre_eV": -3.35, "lower_mark_eV": -5.8, "upper_mark_eV": -0.8}}, "states_at_the_fermi_level_per_eV_per_atom": 0.46, "mean_states_per_eV_per_atom_in_ranges_from_the_fermi_level": {"−1.5 to 0 eV": 0.83, "−0.3 to 0 eV": 0.45, "0 to 0.3 eV": 0.54, "0 to 1.5 eV": 0.41}, "shares_at_the_fermi_level_percent": {"Ni 3d": 39, "Sc 3d": 33, "Ge 4p": 23, "Ge 4s": 1, "the rest": 5}, "states_at_the_fermi_level_per_eV_per_atom_of_its_element": {"Sc 3d": 0.56, "Ni 3d": 0.5, "Ge 4s": 0.011, "Ge 4p": 0.29}}, "ground_state": {"method": "r²SCAN", "program": "our DFT code", "energy_above_hull_meV_per_atom": 0, "magnetic_order": "none"}, "notes_on_the_results": {"notes": ["Within 1.5 eV of the Fermi level the density of states, per eV and atom and averaged over about 0.1 eV, is highest (1.80) at the lower end of that range. Within 1.5 eV of the Fermi level it is lowest (0.26) at +1.10 eV."]}, "run_times": {"this_property": ["Our DFT code, r²SCAN single point with density of states (11 atoms, 10×10×10 k-mesh, 18×18×18 k-mesh for the density of states): 81 s on 16 vCPUs (AMD EPYC)."]}}